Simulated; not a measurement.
{"series": "interstitial H in a stack of HfO₂ on GaAs(110), by its depth at interface 2, the lower (110) face of GaAs under HfO₂", "what_changes": "its depth, and with it the local bonds and strain, and the potential of any built-in field, which in a glass is an accident of this small cell", "about": "These values are gathered from the members' own records, and the series may have further members that aren't given here. A pair of members is compared in the methods that have both. The methods disagree on it if two put it in opposite orders, each by more than any stated margin, and it's otherwise too close to tell if one is within that margin. Signs are counted likewise. A percentage is null where the mean size is within the margin. Agreement between methods doesn't show that they're right.", "quantities": [{"quantity": "the formation energy of charge +1, in eV, with atoms exchanged with their elements and the Fermi level at the valence edge of GaAs", "methods_and_checks": ["Plane-wave PAW DFT, with waves that fade out about a cutoff of 510 eV and end at 561, the one k-point (¼, ¼, ¼) and 0.01 eV of Gaussian smearing. The meta-GGA r²SCAN and the screened hybrid HSE06 each relaxed all the atoms, at a fixed lattice. Each cell is a periodic stack of 200 to 350 atoms or so, and a charge's images are corrected for in a model of layered dielectrics. Each charge has the lowest form that a search found near that site with the charge kept at the defect. Where a level lies outside the stack's gap, one of its charges is only metastable, and may lie several eV over a form that gives its carrier to the bands. A layer's band edges are calculated apart, in the same functional on a k-mesh, and lined up by the potential at its inner atoms. They are the bulk material's, and lack a thin layer's confinement, though a monolayer's are those of the lone sheet. A crystal's have r²SCAN's shift from spin–orbit coupling, which nothing else has, and a glass's lie in the tails of its bands. Against 10 measured levels of dangling bonds at Si and SiC under SiO₂, HSE06 was 0.58 eV off on average (28% of the gap). That failed our check, as it did no better between like cases than predicting no change. On Si its +1/0 levels were on average 0.31 eV too low (28%), and its 0/−1 levels 0.13 eV too high (12%). On SiC those of a C adatom over a second-layer C, which may not be the measured centre, were 2.01 eV too high (62%). Against 46 measured levels of main-group defects in bulk crystals, placed in the middle of such stacks' channels, HSE06 gave a value for 43, and was 0.13 eV off on average (7% of the gap). That missed our marks, but beat predicting no change between like cases. Against 24 measured levels of transition metals placed likewise, HSE06 was 0.18 eV off on average (13% of the gap). That passed our check. Against 9 measured levels in insulators, which are less surely assigned, HSE06 gave a value for 7, and was 0.54 eV off on average (8% of the insulator's calculated gap), mostly too low. That missed our marks, but beat predicting no change between like cases. Against 36 measured valence offsets at insulators, HSE06 was 0.73 eV off on average (36% of their size), mostly too low. That missed our marks, but beat predicting no change between like cases. HSE06's isotropic hyperfine couplings were a median of 22% from 9 measured ones. That missed our marks, but beat predicting no change between like cases. On HfO₂ on GaAs(110): Its faces' As was allowed to bond to the film's metal but not to O, which sets a large dipole. One As atom there is threefold. In HSE06 the film's bands, and probably its defects' levels with them, lie 1.1 eV lower against the channel than on a cation-terminated (001) face, and the barrier for electrons is 1.0 eV in place of 2.1."], "members": [{"member": "5.3 Å into the amorphous HfO₂ from interface 1, the upper (110) face of GaAs under HfO₂ (started beside O124)", "note": "Its own record counts from the other face of GaAs, whose edge differs by +0.22 eV in HSE06. In HSE06's charge 0 the H is no atom or hydride, but still a proton on an anion, and each electron beyond charge +1 lies on the stack's own atoms beside it.", "HISS": 0.1, "r²SCAN": 0.5}, {"member": "1.5 Å into the amorphous HfO₂ from interface 2, the lower (110) face of GaAs under HfO₂ (started beside O215)", "note": "In charge 0 the atoms ended in different forms in HSE06 and r²SCAN, so part of their difference is one of structure. In HSE06's charge 0 the H is no atom or hydride, but still a proton on an anion, and each electron beyond charge +1 lies on the stack's own atoms beside it.", "HSE06": -0.58, "HISS": -0.8, "r²SCAN": -0.28}, {"member": "1.5 Å into the amorphous HfO₂ from interface 2, the lower (110) face of GaAs under HfO₂ (started beside O107)", "note": "In HSE06's charge 0 the H is no atom or hydride, but still a proton on an anion, and each electron beyond charge +1 lies on the stack's own atoms beside it.", "HSE06": -0.58, "HISS": -0.81, "r²SCAN": -0.28}, {"member": "0.6 Å into the amorphous HfO₂ from interface 2, the lower (110) face of GaAs under HfO₂ (started beside O106)", "HSE06": 0.02, "HISS": -0.14, "r²SCAN": 0.31}, {"member": "0.0 Å into the GaAs from interface 2, the lower (110) face of GaAs under HfO₂ (started beside As7)", "note": "In HSE06's charge +1 and 0 one of the stack's own H atoms has left its bond (Ga2–H104) to form H₂, which makes another defect. Its energy and levels include that reaction.", "HSE06": -0.14, "HISS": -0.29, "r²SCAN": 0.09}, {"member": "5.0 Å into the GaAs from interface 2, the lower (110) face of GaAs under HfO₂ (started beside As23)", "note": "In HSE06 these atoms have left their sites in the clean stack, by up to 1.5 Å: in charge −1, As12. The energies and levels of such a charge include that rearrangement. In a cell of twice the area, charge −1 relaxed to other bonds, which is part of its change there.", "HSE06": 0.8, "HISS": 0.63, "r²SCAN": 0.97}, {"member": "8.0 Å into the GaAs from interface 2, the lower (110) face of GaAs under HfO₂ (started beside As38)", "HSE06": 0.79, "HISS": 0.62, "r²SCAN": 0.96}]}, {"quantity": "the level +1/0, in eV over the valence edge of GaAs", "methods_and_checks": ["Plane-wave PAW DFT, with waves that fade out about a cutoff of 510 eV and end at 561, the one k-point (¼, ¼, ¼) and 0.01 eV of Gaussian smearing. The meta-GGA r²SCAN and the screened hybrid HSE06 each relaxed all the atoms, at a fixed lattice. Each cell is a periodic stack of 200 to 350 atoms or so, and a charge's images are corrected for in a model of layered dielectrics. Each charge has the lowest form that a search found near that site with the charge kept at the defect. Where a level lies outside the stack's gap, one of its charges is only metastable, and may lie several eV over a form that gives its carrier to the bands. A layer's band edges are calculated apart, in the same functional on a k-mesh, and lined up by the potential at its inner atoms. They are the bulk material's, and lack a thin layer's confinement, though a monolayer's are those of the lone sheet. A crystal's have r²SCAN's shift from spin–orbit coupling, which nothing else has, and a glass's lie in the tails of its bands. Against 10 measured levels of dangling bonds at Si and SiC under SiO₂, HSE06 was 0.58 eV off on average (28% of the gap). That failed our check, as it did no better between like cases than predicting no change. On Si its +1/0 levels were on average 0.31 eV too low (28%), and its 0/−1 levels 0.13 eV too high (12%). On SiC those of a C adatom over a second-layer C, which may not be the measured centre, were 2.01 eV too high (62%). Against 46 measured levels of main-group defects in bulk crystals, placed in the middle of such stacks' channels, HSE06 gave a value for 43, and was 0.13 eV off on average (7% of the gap). That missed our marks, but beat predicting no change between like cases. Against 24 measured levels of transition metals placed likewise, HSE06 was 0.18 eV off on average (13% of the gap). That passed our check. Against 9 measured levels in insulators, which are less surely assigned, HSE06 gave a value for 7, and was 0.54 eV off on average (8% of the insulator's calculated gap), mostly too low. That missed our marks, but beat predicting no change between like cases. Against 36 measured valence offsets at insulators, HSE06 was 0.73 eV off on average (36% of their size), mostly too low. That missed our marks, but beat predicting no change between like cases. HSE06's isotropic hyperfine couplings were a median of 22% from 9 measured ones. That missed our marks, but beat predicting no change between like cases. On HfO₂ on GaAs(110): Its faces' As was allowed to bond to the film's metal but not to O, which sets a large dipole. One As atom there is threefold. In HSE06 the film's bands, and probably its defects' levels with them, lie 1.1 eV lower against the channel than on a cation-terminated (001) face, and the barrier for electrons is 1.0 eV in place of 2.1."], "members": [{"member": "in charge +1, 5.3 Å into the amorphous HfO₂ from interface 1, the upper (110) face of GaAs under HfO₂; in charge 0, 5.4 Å into the amorphous HfO₂ from interface 1, the upper (110) face of GaAs under HfO₂ (started beside O124)", "note": "In HSE06 these two charges are never the lowest together. Its own record counts from the other face of GaAs, whose edge differs by +0.22 eV in HSE06. In HSE06's charge 0 the H is no atom or hydride, but still a proton on an anion, and each electron beyond charge +1 lies on the stack's own atoms beside it.", "HSE06": 1.82, "HISS": 2.0, "TASK": 2.01, "r²SCAN": 1.57}, {"member": "in charge +1, 1.5 Å into the amorphous HfO₂ from interface 2, the lower (110) face of GaAs under HfO₂; in charge 0, 1.7 Å into the amorphous HfO₂ from interface 2, the lower (110) face of GaAs under HfO₂ (started beside O215)", "note": "In HSE06 these two charges are never the lowest together. In charge 0 the atoms ended in different forms in HSE06 and r²SCAN, so part of their difference is one of structure. In HSE06's charge 0 the H is no atom or hydride, but still a proton on an anion, and each electron beyond charge +1 lies on the stack's own atoms beside it.", "HSE06": 1.56, "HISS": 1.75, "TASK": 1.65, "r²SCAN": 1.24}, {"member": "in charge +1, 1.5 Å into the amorphous HfO₂ from interface 2, the lower (110) face of GaAs under HfO₂; in charge 0, 1.7 Å into the amorphous HfO₂ from interface 2, the lower (110) face of GaAs under HfO₂ (started beside O107)", "note": "In HSE06 these two charges are never the lowest together. In HSE06's charge 0 the H is no atom or hydride, but still a proton on an anion, and each electron beyond charge +1 lies on the stack's own atoms beside it.", "HSE06": 1.56, "HISS": 1.75, "TASK": 1.65, "r²SCAN": 1.27}, {"member": "in charge +1, 0.6 Å into the amorphous HfO₂ from interface 2, the lower (110) face of GaAs under HfO₂; in charge 0, 0.2 Å into the GaAs from interface 2, the lower (110) face of GaAs under HfO₂ (started beside O106)", "note": "In HSE06 these two charges are never the lowest together.", "HSE06": 1.5, "HISS": 1.72, "TASK": 1.31, "r²SCAN": 1.11}, {"member": "in charge +1, 0.0 Å into the GaAs from interface 2, the lower (110) face of GaAs under HfO₂; in charge 0, 0.0 Å into the GaAs from interface 2, the lower (110) face of GaAs under HfO₂ (started beside As7)", "note": "In HSE06 these two charges are never the lowest together. In HSE06's charge +1 and 0 one of the stack's own H atoms has left its bond (Ga2–H104) to form H₂, which makes another defect. Its energy and levels include that reaction.", "HSE06": 1.27, "HISS": 1.5, "TASK": 1.26, "r²SCAN": 0.97}, {"member": "in charge +1, 5.0 Å into the GaAs from interface 2, the lower (110) face of GaAs under HfO₂; in charge 0, 1.9 Å into the GaAs from interface 2, the lower (110) face of GaAs under HfO₂ (started beside As23)", "note": "In HSE06 these two charges are never the lowest together. In HSE06 these atoms have left their sites in the clean stack, by up to 1.5 Å: in charge −1, As12. The energies and levels of such a charge include that rearrangement. In a cell of twice the area, charge −1 relaxed to other bonds, which is part of its change there.", "HSE06": 1.03, "HISS": 1.25, "TASK": 1.04, "r²SCAN": 0.73}, {"member": "in charge +1, 8.0 Å into the GaAs from interface 2, the lower (110) face of GaAs under HfO₂; in charge 0, 6.2 Å into the GaAs from interface 2, the lower (110) face of GaAs under HfO₂ (started beside As38)", "note": "In HSE06 these two charges are never the lowest together.", "HSE06": 1.26, "HISS": 1.48, "TASK": 1.23, "r²SCAN": 0.98}], "agreement": {"margin": 0.05, "HISS against HSE06": {"on_each_member's_sign": {"agree": 7, "disagree": 0}, "on_each_pair's_order": {"agree": 17, "disagree": 0, "too_close_to_tell": 4}, "mean_difference": 0.207, "mean_absolute_difference_as_percent_of_the_mean_size": 14.5, "mean_absolute_difference_in_changes_between_members_as_percent_of_their_mean_size": 7.4}, "TASK against HSE06": {"on_each_member's_sign": {"agree": 7, "disagree": 0}, "on_each_pair's_order": {"agree": 18, "disagree": 0, "too_close_to_tell": 3}, "mean_difference": 0.0214, "mean_absolute_difference_as_percent_of_the_mean_size": 6.1, "mean_absolute_difference_in_changes_between_members_as_percent_of_their_mean_size": 45.4}, "r²SCAN against HSE06": {"on_each_member's_sign": {"agree": 7, "disagree": 0}, "on_each_pair's_order": {"agree": 19, "disagree": 0, "too_close_to_tell": 2}, "mean_difference": -0.304, "mean_absolute_difference_as_percent_of_the_mean_size": 21.3, "mean_absolute_difference_in_changes_between_members_as_percent_of_their_mean_size": 15.6}}}, {"quantity": "the formation energy of charge 0, in eV, with atoms exchanged with their elements", "methods_and_checks": ["Plane-wave PAW DFT, with waves that fade out about a cutoff of 510 eV and end at 561, the one k-point (¼, ¼, ¼) and 0.01 eV of Gaussian smearing. The meta-GGA r²SCAN and the screened hybrid HSE06 each relaxed all the atoms, at a fixed lattice. Each cell is a periodic stack of 200 to 350 atoms or so, and a charge's images are corrected for in a model of layered dielectrics. Each charge has the lowest form that a search found near that site with the charge kept at the defect. Where a level lies outside the stack's gap, one of its charges is only metastable, and may lie several eV over a form that gives its carrier to the bands. A layer's band edges are calculated apart, in the same functional on a k-mesh, and lined up by the potential at its inner atoms. They are the bulk material's, and lack a thin layer's confinement, though a monolayer's are those of the lone sheet. A crystal's have r²SCAN's shift from spin–orbit coupling, which nothing else has, and a glass's lie in the tails of its bands. Against 10 measured levels of dangling bonds at Si and SiC under SiO₂, HSE06 was 0.58 eV off on average (28% of the gap). That failed our check, as it did no better between like cases than predicting no change. On Si its +1/0 levels were on average 0.31 eV too low (28%), and its 0/−1 levels 0.13 eV too high (12%). On SiC those of a C adatom over a second-layer C, which may not be the measured centre, were 2.01 eV too high (62%). Against 46 measured levels of main-group defects in bulk crystals, placed in the middle of such stacks' channels, HSE06 gave a value for 43, and was 0.13 eV off on average (7% of the gap). That missed our marks, but beat predicting no change between like cases. Against 24 measured levels of transition metals placed likewise, HSE06 was 0.18 eV off on average (13% of the gap). That passed our check. Against 9 measured levels in insulators, which are less surely assigned, HSE06 gave a value for 7, and was 0.54 eV off on average (8% of the insulator's calculated gap), mostly too low. That missed our marks, but beat predicting no change between like cases. Against 36 measured valence offsets at insulators, HSE06 was 0.73 eV off on average (36% of their size), mostly too low. That missed our marks, but beat predicting no change between like cases. HSE06's isotropic hyperfine couplings were a median of 22% from 9 measured ones. That missed our marks, but beat predicting no change between like cases. On HfO₂ on GaAs(110): Its faces' As was allowed to bond to the film's metal but not to O, which sets a large dipole. One As atom there is threefold. In HSE06 the film's bands, and probably its defects' levels with them, lie 1.1 eV lower against the channel than on a cation-terminated (001) face, and the barrier for electrons is 1.0 eV in place of 2.1."], "members": [{"member": "5.4 Å into the amorphous HfO₂ from interface 1, the upper (110) face of GaAs under HfO₂ (started beside O124)", "note": "Its own record counts from the other face of GaAs, whose edge differs by +0.22 eV in HSE06. In HSE06's charge 0 the H is no atom or hydride, but still a proton on an anion, and each electron beyond charge +1 lies on the stack's own atoms beside it.", "HSE06": 2.05, "HISS": 2.1, "r²SCAN": 2.07}, {"member": "1.7 Å into the amorphous HfO₂ from interface 2, the lower (110) face of GaAs under HfO₂ (started beside O107)", "note": "In HSE06's charge 0 the H is no atom or hydride, but still a proton on an anion, and each electron beyond charge +1 lies on the stack's own atoms beside it.", "HSE06": 0.98, "HISS": 0.95, "r²SCAN": 0.99}, {"member": "1.7 Å into the amorphous HfO₂ from interface 2, the lower (110) face of GaAs under HfO₂ (started beside O215)", "note": "In charge 0 the atoms ended in different forms in HSE06 and r²SCAN, so part of their difference is one of structure. In HSE06's charge 0 the H is no atom or hydride, but still a proton on an anion, and each electron beyond charge +1 lies on the stack's own atoms beside it.", "HSE06": 0.98, "HISS": 0.95, "r²SCAN": 0.96}, {"member": "0.0 Å into the GaAs from interface 2, the lower (110) face of GaAs under HfO₂ (started beside As7)", "note": "In HSE06's charge +1 and 0 one of the stack's own H atoms has left its bond (Ga2–H104) to form H₂, which makes another defect. Its energy and levels include that reaction.", "HSE06": 1.12, "HISS": 1.2, "r²SCAN": 1.06}, {"member": "0.2 Å into the GaAs from interface 2, the lower (110) face of GaAs under HfO₂ (started beside O106)", "HSE06": 1.52, "HISS": 1.57, "r²SCAN": 1.42}, {"member": "1.9 Å into the GaAs from interface 2, the lower (110) face of GaAs under HfO₂ (started beside As23)", "note": "In HSE06 these atoms have left their sites in the clean stack, by up to 1.5 Å: in charge −1, As12. The energies and levels of such a charge include that rearrangement. In a cell of twice the area, charge −1 relaxed to other bonds, which is part of its change there.", "HSE06": 1.83, "HISS": 1.88, "r²SCAN": 1.7}, {"member": "6.2 Å into the GaAs from interface 2, the lower (110) face of GaAs under HfO₂ (started beside As38)", "HSE06": 2.05, "HISS": 2.11, "r²SCAN": 1.94}], "agreement": {"margin": 0.05, "all methods": {"on_each_member's_sign": {"agree": 7, "disagree": 0}, "on_each_pair's_order": {"agree": 19, "disagree": 0, "too_close_to_tell": 2}}, "HISS against HSE06": {"on_each_member's_sign": {"agree": 7, "disagree": 0}, "on_each_pair's_order": {"agree": 19, "disagree": 0, "too_close_to_tell": 2}, "mean_difference": 0.0329, "mean_absolute_difference_as_percent_of_the_mean_size": 3.3, "mean_absolute_difference_in_changes_between_members_as_percent_of_their_mean_size": 8.4}, "r²SCAN against HSE06": {"on_each_member's_sign": {"agree": 7, "disagree": 0}, "on_each_pair's_order": {"agree": 19, "disagree": 0, "too_close_to_tell": 2}, "mean_difference": -0.0557, "mean_absolute_difference_as_percent_of_the_mean_size": 4.3, "mean_absolute_difference_in_changes_between_members_as_percent_of_their_mean_size": 12.7}}}, {"quantity": "the level +1/−1, in eV over the valence edge of GaAs", "methods_and_checks": ["Plane-wave PAW DFT, with waves that fade out about a cutoff of 510 eV and end at 561, the one k-point (¼, ¼, ¼) and 0.01 eV of Gaussian smearing. The meta-GGA r²SCAN and the screened hybrid HSE06 each relaxed all the atoms, at a fixed lattice. Each cell is a periodic stack of 200 to 350 atoms or so, and a charge's images are corrected for in a model of layered dielectrics. Each charge has the lowest form that a search found near that site with the charge kept at the defect. Where a level lies outside the stack's gap, one of its charges is only metastable, and may lie several eV over a form that gives its carrier to the bands. A layer's band edges are calculated apart, in the same functional on a k-mesh, and lined up by the potential at its inner atoms. They are the bulk material's, and lack a thin layer's confinement, though a monolayer's are those of the lone sheet. A crystal's have r²SCAN's shift from spin–orbit coupling, which nothing else has, and a glass's lie in the tails of its bands. Against 10 measured levels of dangling bonds at Si and SiC under SiO₂, HSE06 was 0.58 eV off on average (28% of the gap). That failed our check, as it did no better between like cases than predicting no change. On Si its +1/0 levels were on average 0.31 eV too low (28%), and its 0/−1 levels 0.13 eV too high (12%). On SiC those of a C adatom over a second-layer C, which may not be the measured centre, were 2.01 eV too high (62%). Against 46 measured levels of main-group defects in bulk crystals, placed in the middle of such stacks' channels, HSE06 gave a value for 43, and was 0.13 eV off on average (7% of the gap). That missed our marks, but beat predicting no change between like cases. Against 24 measured levels of transition metals placed likewise, HSE06 was 0.18 eV off on average (13% of the gap). That passed our check. Against 9 measured levels in insulators, which are less surely assigned, HSE06 gave a value for 7, and was 0.54 eV off on average (8% of the insulator's calculated gap), mostly too low. That missed our marks, but beat predicting no change between like cases. Against 36 measured valence offsets at insulators, HSE06 was 0.73 eV off on average (36% of their size), mostly too low. That missed our marks, but beat predicting no change between like cases. HSE06's isotropic hyperfine couplings were a median of 22% from 9 measured ones. That missed our marks, but beat predicting no change between like cases. On HfO₂ on GaAs(110): Its faces' As was allowed to bond to the film's metal but not to O, which sets a large dipole. One As atom there is threefold. In HSE06 the film's bands, and probably its defects' levels with them, lie 1.1 eV lower against the channel than on a cation-terminated (001) face, and the barrier for electrons is 1.0 eV in place of 2.1."], "members": [{"member": "in charge +1, 5.3 Å into the amorphous HfO₂ from interface 1, the upper (110) face of GaAs under HfO₂; in charge −1, 5.6 Å into the amorphous HfO₂ from interface 1, the upper (110) face of GaAs under HfO₂ (started beside O124)", "note": "Its own record counts from the other face of GaAs, whose edge differs by +0.22 eV in HSE06. In HSE06's charge 0 the H is no atom or hydride, but still a proton on an anion, and each electron beyond charge +1 lies on the stack's own atoms beside it.", "HSE06": 0.36, "HISS": 0.5, "TASK": 0.34, "r²SCAN": 0.08}, {"member": "in charge +1, 0.6 Å into the amorphous HfO₂ from interface 2, the lower (110) face of GaAs under HfO₂; in charge −1, 1.7 Å into the amorphous HfO₂ from interface 2, the lower (110) face of GaAs under HfO₂ (started beside O106)", "HSE06": 0.65, "HISS": 0.79, "TASK": 0.49, "r²SCAN": 0.36}, {"member": "in charge +1, 1.5 Å into the amorphous HfO₂ from interface 2, the lower (110) face of GaAs under HfO₂; in charge −1, 0.4 Å into the GaAs from interface 2, the lower (110) face of GaAs under HfO₂ (started beside O215)", "note": "In charge 0 the atoms ended in different forms in HSE06 and r²SCAN, so part of their difference is one of structure. In HSE06's charge 0 the H is no atom or hydride, but still a proton on an anion, and each electron beyond charge +1 lies on the stack's own atoms beside it.", "HSE06": 0.89, "HISS": 1.09, "TASK": 0.68, "r²SCAN": 0.59}, {"member": "in charge +1, 1.5 Å into the amorphous HfO₂ from interface 2, the lower (110) face of GaAs under HfO₂; in charge −1, 0.4 Å into the GaAs from interface 2, the lower (110) face of GaAs under HfO₂ (started beside O107)", "note": "In HSE06's charge 0 the H is no atom or hydride, but still a proton on an anion, and each electron beyond charge +1 lies on the stack's own atoms beside it.", "HSE06": 0.89, "HISS": 1.09, "TASK": 0.68, "r²SCAN": 0.59}, {"member": "in charge +1, 0.0 Å into the GaAs from interface 2, the lower (110) face of GaAs under HfO₂; in charge −1, 0.2 Å into the GaAs from interface 2, the lower (110) face of GaAs under HfO₂ (started beside As7)", "note": "In HSE06's charge +1 and 0 one of the stack's own H atoms has left its bond (Ga2–H104) to form H₂, which makes another defect. Its energy and levels include that reaction.", "HSE06": 0.9, "HISS": 1.05, "TASK": 0.8, "r²SCAN": 0.65}, {"member": "in charge +1, 5.0 Å into the GaAs from interface 2, the lower (110) face of GaAs under HfO₂; in charge −1, 2.2 Å into the GaAs from interface 2, the lower (110) face of GaAs under HfO₂ (started beside As23)", "note": "In HSE06 these atoms have left their sites in the clean stack, by up to 1.5 Å: in charge −1, As12. The energies and levels of such a charge include that rearrangement. In a cell of twice the area, charge −1 relaxed to other bonds, which is part of its change there.", "HSE06": 0.52, "HISS": 0.73, "TASK": 0.43, "r²SCAN": 0.25}, {"member": "in charge +1, 8.0 Å into the GaAs from interface 2, the lower (110) face of GaAs under HfO₂; in charge −1, 7.0 Å into the GaAs from interface 2, the lower (110) face of GaAs under HfO₂ (started beside As38)", "HSE06": 0.8, "HISS": 1.03, "TASK": 0.72, "r²SCAN": 0.59}], "agreement": {"margin": 0.05, "HISS against HSE06": {"on_each_member's_sign": {"agree": 7, "disagree": 0}, "on_each_pair's_order": {"agree": 17, "disagree": 0, "too_close_to_tell": 4}, "mean_difference": 0.181, "mean_absolute_difference_as_percent_of_the_mean_size": 25.3, "mean_absolute_difference_in_changes_between_members_as_percent_of_their_mean_size": 17.7}, "TASK against HSE06": {"on_each_member's_sign": {"agree": 7, "disagree": 0}, "on_each_pair's_order": {"agree": 16, "disagree": 0, "too_close_to_tell": 5}, "mean_difference": -0.124, "mean_absolute_difference_as_percent_of_the_mean_size": 17.4, "mean_absolute_difference_in_changes_between_members_as_percent_of_their_mean_size": 34.6}, "r²SCAN against HSE06": {"on_each_member's_sign": {"agree": 7, "disagree": 0}, "on_each_pair's_order": {"agree": 16, "disagree": 0, "too_close_to_tell": 5}, "mean_difference": -0.271, "mean_absolute_difference_as_percent_of_the_mean_size": 37.9, "mean_absolute_difference_in_changes_between_members_as_percent_of_their_mean_size": 15.0}}}, {"quantity": "the level 0/−1, in eV over the valence edge of GaAs", "methods_and_checks": ["Plane-wave PAW DFT, with waves that fade out about a cutoff of 510 eV and end at 561, the one k-point (¼, ¼, ¼) and 0.01 eV of Gaussian smearing. The meta-GGA r²SCAN and the screened hybrid HSE06 each relaxed all the atoms, at a fixed lattice. Each cell is a periodic stack of 200 to 350 atoms or so, and a charge's images are corrected for in a model of layered dielectrics. Each charge has the lowest form that a search found near that site with the charge kept at the defect. Where a level lies outside the stack's gap, one of its charges is only metastable, and may lie several eV over a form that gives its carrier to the bands. A layer's band edges are calculated apart, in the same functional on a k-mesh, and lined up by the potential at its inner atoms. They are the bulk material's, and lack a thin layer's confinement, though a monolayer's are those of the lone sheet. A crystal's have r²SCAN's shift from spin–orbit coupling, which nothing else has, and a glass's lie in the tails of its bands. Against 10 measured levels of dangling bonds at Si and SiC under SiO₂, HSE06 was 0.58 eV off on average (28% of the gap). That failed our check, as it did no better between like cases than predicting no change. On Si its +1/0 levels were on average 0.31 eV too low (28%), and its 0/−1 levels 0.13 eV too high (12%). On SiC those of a C adatom over a second-layer C, which may not be the measured centre, were 2.01 eV too high (62%). Against 46 measured levels of main-group defects in bulk crystals, placed in the middle of such stacks' channels, HSE06 gave a value for 43, and was 0.13 eV off on average (7% of the gap). That missed our marks, but beat predicting no change between like cases. Against 24 measured levels of transition metals placed likewise, HSE06 was 0.18 eV off on average (13% of the gap). That passed our check. Against 9 measured levels in insulators, which are less surely assigned, HSE06 gave a value for 7, and was 0.54 eV off on average (8% of the insulator's calculated gap), mostly too low. That missed our marks, but beat predicting no change between like cases. Against 36 measured valence offsets at insulators, HSE06 was 0.73 eV off on average (36% of their size), mostly too low. That missed our marks, but beat predicting no change between like cases. HSE06's isotropic hyperfine couplings were a median of 22% from 9 measured ones. That missed our marks, but beat predicting no change between like cases. On HfO₂ on GaAs(110): Its faces' As was allowed to bond to the film's metal but not to O, which sets a large dipole. One As atom there is threefold. In HSE06 the film's bands, and probably its defects' levels with them, lie 1.1 eV lower against the channel than on a cation-terminated (001) face, and the barrier for electrons is 1.0 eV in place of 2.1."], "members": [{"member": "in charge 0, 5.4 Å into the amorphous HfO₂ from interface 1, the upper (110) face of GaAs under HfO₂; in charge −1, 5.6 Å into the amorphous HfO₂ from interface 1, the upper (110) face of GaAs under HfO₂ (started beside O124)", "note": "In HSE06 these two charges are never the lowest together. Its own record counts from the other face of GaAs, whose edge differs by +0.22 eV in HSE06. In HSE06's charge 0 the H is no atom or hydride, but still a proton on an anion, and each electron beyond charge +1 lies on the stack's own atoms beside it.", "HSE06": -1.11, "HISS": -1.01, "TASK": -1.33, "r²SCAN": -1.4}, {"member": "in charge 0, 0.2 Å into the GaAs from interface 2, the lower (110) face of GaAs under HfO₂; in charge −1, 1.7 Å into the amorphous HfO₂ from interface 2, the lower (110) face of GaAs under HfO₂ (started beside O106)", "note": "In HSE06 these two charges are never the lowest together.", "HSE06": -0.2, "HISS": -0.14, "TASK": -0.34, "r²SCAN": -0.39}, {"member": "in charge 0, 1.7 Å into the amorphous HfO₂ from interface 2, the lower (110) face of GaAs under HfO₂; in charge −1, 0.4 Å into the GaAs from interface 2, the lower (110) face of GaAs under HfO₂ (started beside O107)", "note": "In HSE06 these two charges are never the lowest together. In HSE06's charge 0 the H is no atom or hydride, but still a proton on an anion, and each electron beyond charge +1 lies on the stack's own atoms beside it.", "HSE06": 0.22, "HISS": 0.42, "TASK": -0.29, "r²SCAN": -0.1}, {"member": "in charge 0, 1.7 Å into the amorphous HfO₂ from interface 2, the lower (110) face of GaAs under HfO₂; in charge −1, 0.4 Å into the GaAs from interface 2, the lower (110) face of GaAs under HfO₂ (started beside O215)", "note": "In HSE06 these two charges are never the lowest together. In charge 0 the atoms ended in different forms in HSE06 and r²SCAN, so part of their difference is one of structure. In HSE06's charge 0 the H is no atom or hydride, but still a proton on an anion, and each electron beyond charge +1 lies on the stack's own atoms beside it.", "HSE06": 0.22, "HISS": 0.42, "TASK": -0.29, "r²SCAN": -0.06}, {"member": "in charge 0, 0.0 Å into the GaAs from interface 2, the lower (110) face of GaAs under HfO₂; in charge −1, 0.2 Å into the GaAs from interface 2, the lower (110) face of GaAs under HfO₂ (started beside As7)", "note": "In HSE06 these two charges are never the lowest together. In HSE06's charge +1 and 0 one of the stack's own H atoms has left its bond (Ga2–H104) to form H₂, which makes another defect. Its energy and levels include that reaction.", "HSE06": 0.53, "HISS": 0.6, "TASK": 0.34, "r²SCAN": 0.32}, {"member": "in charge 0, 1.9 Å into the GaAs from interface 2, the lower (110) face of GaAs under HfO₂; in charge −1, 2.2 Å into the GaAs from interface 2, the lower (110) face of GaAs under HfO₂ (started beside As23)", "note": "In HSE06 these two charges are never the lowest together. In HSE06 these atoms have left their sites in the clean stack, by up to 1.5 Å: in charge −1, As12. The energies and levels of such a charge include that rearrangement. In a cell of twice the area, charge −1 relaxed to other bonds, which is part of its change there.", "HSE06": 0.01, "HISS": 0.2, "TASK": -0.17, "r²SCAN": -0.24}, {"member": "in charge 0, 6.2 Å into the GaAs from interface 2, the lower (110) face of GaAs under HfO₂; in charge −1, 7.0 Å into the GaAs from interface 2, the lower (110) face of GaAs under HfO₂ (started beside As38)", "note": "In HSE06 these two charges are never the lowest together.", "HSE06": 0.34, "HISS": 0.57, "TASK": 0.2, "r²SCAN": 0.2}], "agreement": {"margin": 0.05, "HISS against HSE06": {"on_each_member's_sign": {"agree": 6, "disagree": 0, "too_close_to_tell": 1}, "on_each_pair's_order": {"agree": 19, "disagree": 0, "too_close_to_tell": 2}, "mean_difference": 0.15, "mean_absolute_difference_as_percent_of_the_mean_size": 39.9, "mean_absolute_difference_in_changes_between_members_as_percent_of_their_mean_size": 14.0}, "TASK against HSE06": {"on_each_member's_sign": {"agree": 4, "disagree": 2, "too_close_to_tell": 1}, "on_each_pair's_order": {"agree": 16, "disagree": 2, "too_close_to_tell": 3}, "mean_difference": -0.27, "mean_absolute_difference_as_percent_of_the_mean_size": 71.9, "mean_absolute_difference_in_changes_between_members_as_percent_of_their_mean_size": 30.4}, "r²SCAN against HSE06": {"on_each_member's_sign": {"agree": 4, "disagree": 2, "too_close_to_tell": 1}, "on_each_pair's_order": {"agree": 20, "disagree": 0, "too_close_to_tell": 1}, "mean_difference": -0.24, "mean_absolute_difference_as_percent_of_the_mean_size": 63.9, "mean_absolute_difference_in_changes_between_members_as_percent_of_their_mean_size": 13.0}}}, {"quantity": "the formation energy of charge −1, in eV, with atoms exchanged with their elements and the Fermi level at the valence edge of GaAs", "methods_and_checks": ["Plane-wave PAW DFT, with waves that fade out about a cutoff of 510 eV and end at 561, the one k-point (¼, ¼, ¼) and 0.01 eV of Gaussian smearing. The meta-GGA r²SCAN and the screened hybrid HSE06 each relaxed all the atoms, at a fixed lattice. Each cell is a periodic stack of 200 to 350 atoms or so, and a charge's images are corrected for in a model of layered dielectrics. Each charge has the lowest form that a search found near that site with the charge kept at the defect. Where a level lies outside the stack's gap, one of its charges is only metastable, and may lie several eV over a form that gives its carrier to the bands. A layer's band edges are calculated apart, in the same functional on a k-mesh, and lined up by the potential at its inner atoms. They are the bulk material's, and lack a thin layer's confinement, though a monolayer's are those of the lone sheet. A crystal's have r²SCAN's shift from spin–orbit coupling, which nothing else has, and a glass's lie in the tails of its bands. Against 10 measured levels of dangling bonds at Si and SiC under SiO₂, HSE06 was 0.58 eV off on average (28% of the gap). That failed our check, as it did no better between like cases than predicting no change. On Si its +1/0 levels were on average 0.31 eV too low (28%), and its 0/−1 levels 0.13 eV too high (12%). On SiC those of a C adatom over a second-layer C, which may not be the measured centre, were 2.01 eV too high (62%). Against 46 measured levels of main-group defects in bulk crystals, placed in the middle of such stacks' channels, HSE06 gave a value for 43, and was 0.13 eV off on average (7% of the gap). That missed our marks, but beat predicting no change between like cases. Against 24 measured levels of transition metals placed likewise, HSE06 was 0.18 eV off on average (13% of the gap). That passed our check. Against 9 measured levels in insulators, which are less surely assigned, HSE06 gave a value for 7, and was 0.54 eV off on average (8% of the insulator's calculated gap), mostly too low. That missed our marks, but beat predicting no change between like cases. Against 36 measured valence offsets at insulators, HSE06 was 0.73 eV off on average (36% of their size), mostly too low. That missed our marks, but beat predicting no change between like cases. HSE06's isotropic hyperfine couplings were a median of 22% from 9 measured ones. That missed our marks, but beat predicting no change between like cases. On HfO₂ on GaAs(110): Its faces' As was allowed to bond to the film's metal but not to O, which sets a large dipole. One As atom there is threefold. In HSE06 the film's bands, and probably its defects' levels with them, lie 1.1 eV lower against the channel than on a cation-terminated (001) face, and the barrier for electrons is 1.0 eV in place of 2.1."], "members": [{"member": "5.6 Å into the amorphous HfO₂ from interface 1, the upper (110) face of GaAs under HfO₂ (started beside O124)", "note": "Its own record counts from the other face of GaAs, whose edge differs by +0.22 eV in HSE06. In HSE06's charge 0 the H is no atom or hydride, but still a proton on an anion, and each electron beyond charge +1 lies on the stack's own atoms beside it.", "HSE06": 0.94, "HISS": 1.09, "r²SCAN": 0.66}, {"member": "1.7 Å into the amorphous HfO₂ from interface 2, the lower (110) face of GaAs under HfO₂ (started beside O106)", "HSE06": 1.32, "HISS": 1.43, "r²SCAN": 1.03}, {"member": "0.2 Å into the GaAs from interface 2, the lower (110) face of GaAs under HfO₂ (started beside As7)", "note": "In HSE06's charge +1 and 0 one of the stack's own H atoms has left its bond (Ga2–H104) to form H₂, which makes another defect. Its energy and levels include that reaction.", "HSE06": 1.66, "HISS": 1.8, "r²SCAN": 1.38}, {"member": "0.4 Å into the GaAs from interface 2, the lower (110) face of GaAs under HfO₂ (started beside O107)", "note": "In HSE06's charge 0 the H is no atom or hydride, but still a proton on an anion, and each electron beyond charge +1 lies on the stack's own atoms beside it.", "HSE06": 1.19, "HISS": 1.37, "r²SCAN": 0.9}, {"member": "0.4 Å into the GaAs from interface 2, the lower (110) face of GaAs under HfO₂ (started beside O215)", "note": "In charge 0 the atoms ended in different forms in HSE06 and r²SCAN, so part of their difference is one of structure. In HSE06's charge 0 the H is no atom or hydride, but still a proton on an anion, and each electron beyond charge +1 lies on the stack's own atoms beside it.", "HSE06": 1.19, "HISS": 1.37, "r²SCAN": 0.9}, {"member": "2.2 Å into the GaAs from interface 2, the lower (110) face of GaAs under HfO₂ (started beside As23)", "note": "In HSE06 these atoms have left their sites in the clean stack, by up to 1.5 Å: in charge −1, As12. The energies and levels of such a charge include that rearrangement. In a cell of twice the area, charge −1 relaxed to other bonds, which is part of its change there.", "HSE06": 1.85, "HISS": 2.08, "r²SCAN": 1.46}, {"member": "7.0 Å into the GaAs from interface 2, the lower (110) face of GaAs under HfO₂ (started beside As38)", "HSE06": 2.39, "HISS": 2.68, "r²SCAN": 2.14}], "agreement": {"margin": 0.05, "all methods": {"on_each_member's_sign": {"agree": 7, "disagree": 0}, "on_each_pair's_order": {"agree": 20, "disagree": 0, "too_close_to_tell": 1}}, "HISS against HSE06": {"on_each_member's_sign": {"agree": 7, "disagree": 0}, "on_each_pair's_order": {"agree": 20, "disagree": 0, "too_close_to_tell": 1}, "mean_difference": 0.183, "mean_absolute_difference_as_percent_of_the_mean_size": 12.1, "mean_absolute_difference_in_changes_between_members_as_percent_of_their_mean_size": 12.2}, "r²SCAN against HSE06": {"on_each_member's_sign": {"agree": 7, "disagree": 0}, "on_each_pair's_order": {"agree": 20, "disagree": 0, "too_close_to_tell": 1}, "mean_difference": -0.296, "mean_absolute_difference_as_percent_of_the_mean_size": 19.6, "mean_absolute_difference_in_changes_between_members_as_percent_of_their_mean_size": 7.3}}}]}